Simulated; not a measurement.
{"conductor": "NiSi (MnP type)", "space_group": "Pnma", "boundary": "(111) twin boundary", "disorientation_deg": 83, "guest": "C in place of Si", "series": ["The resistance that guests add to the (111) twin boundary of NiSi (MnP type)", "The resistance that C adds to conductors' grain boundaries"], "method": "Landauer transmission at zero bias between two semi-infinite perfect crystals, from plane-wave PAW DFT in our DFT code, in r²SCAN, PBEsol and LAK (the meta-GGA of Lebeda, Aschebrock and Kümmel), all on one structure. The junction's potential comes from a slab of 160 atoms, with about 15 Å or more of each crystal, k-points that span 38 Å or more, a Gaussian smearing of 0.1 eV and no search for lower electronic states. Each crystal's potential comes from a bulk run of its own. The plane waves fade out smoothly around 480 eV in r²SCAN, 390 eV in PBEsol and 570 eV in LAK. The conductance per area, G, is averaged over the electrons' energies at 300 K, with the atoms at rest, and is summed over 750 inequivalent k-points in r²SCAN, which the program refined. With G₁ and G₂ the perfect crystals' ballistic conductances, the specific resistance is 1/G − (1/G₁ + 1/G₂)/2, a formula that takes the arriving electrons' directions to be randomised. 1 fΩ m² is 10⁻¹⁵ Ω m². Those sizes and methods are of the cell with 2.63 guests per nm². The clean boundary has the same cutoffs, in its own repeat.", "structure_found_by": "The clean boundary is flat, ordered and at 0 K. 1,863 trials on interatomic potentials, ranked by the learned potential PET-MAD, proposed its forms, at the crystal's own composition. r²SCAN relaxed the best in a periodic bicrystal, whose boundaries are about 13 Å apart, and this is the lowest that ended soundly, or the simplest that ties with it. It was then set between two perfect crystals at r²SCAN's lattice, which were held at the offset of that bicrystal's grains, and r²SCAN relaxed the 20 Å between them again, in a slab with about 7 Å or more of each. At 0.88 guests per nm², a learned potential proposed the guest's sites, r²SCAN relaxed 5 of them, and the lowest sound one was taken. Each denser cell starts from that site in a smaller repeat, with no new search, so it needn't be the lowest form at its coverage, and whether it would form wasn't calculated. Every cell was relaxed as a bicrystal with guests at one of its two boundaries, whose grains could part and slide, and then between perfect crystals as the clean one was. The guests are an ordered array, and not a random one. The dilute guest had no moment over 0.1 μB, so no cell has spin.", "tests": "On 15 ordered grain boundaries in 11 conductors, 25 Å of each crystal in the slab changed the resistance by at most 0.5%. Relaxing a region about 10 Å thicker around each of those boundaries changed its resistance by at most 2%. As a second code, SIESTA with TBtrans repeated 200 of our smaller ordered boundaries in PBEsol, on the same structures and by the same formula. Of those, 95 had a guest, and 183 were drawn at random. It gave no result on 2 more. Our DFT code's whole resistance differed from SIESTA's by a median 1.3%, and by at most 20%. In seven null tests, in which the guest was the host's own atom in a shaken supercell, the resistance came within 1.5% of the clean boundary's, and our margin for a real change is twice that. Without the refined run, what the guests add in the main method moved by a median 0.2% of the clean boundary's resistance, and by at most 3%, in 51 cells of 19 cases. A null test at copper's coherent twin was then 3.6% off, so without that run the margin is 7% at a boundary that reflects under a tenth.", "lab_check": "We found no usable measurement of what a known amount of an impurity adds to a boundary's resistance. On elemental metals' clean boundaries this method missed its lab check, as in earlier studies, since real polycrystals resisted up to several times as much.", "the_dilute_site": {"about": "In r²SCAN, PBEsol and RPBE, on r²SCAN's structures, scaled to each method's lattice, at a fixed length and at 0 K. A negative energy favours the boundary over the guest's lowest such site in the bulk. In 20 tests, twice the area moved such an energy by about 0.04 eV on average (3 to 6% of the mean size), and by 0.2 eV at most. The lab check above isn't of these energies.", "sort": "in place of Si", "distance_from_the_boundary's_plane_A": 1.19, "segregation_energy_eV": {"r²SCAN": -1.15, "PBEsol": -1.19, "RPBE": -1.06}}, "by_coverage": [{"guests_per_nm2": 0.88, "guests'_spacing_along_their_rows_and_between_those_A": [10.1, 11.3], "doubts": ["Some of these results are doubtful; see the notes after them."], "results": {"r²SCAN": {"specific_resistance_fOhm_m2": 1.6, "conductance_per_fOhm_m2": 0.3095, "perfect_crystal's_ballistic_conductance_per_fOhm_m2": 0.612, "percent_of_channels_reflected": 49.4, "program's_estimate_of_the_k_sum's_error_in_the_conductance_percent": 0.7}, "PBEsol": {"specific_resistance_fOhm_m2": 1.54, "conductance_per_fOhm_m2": 0.3179, "perfect_crystal's_ballistic_conductance_per_fOhm_m2": 0.621, "percent_of_channels_reflected": 48.8, "program's_estimate_of_the_k_sum's_error_in_the_conductance_percent": 0.8}, "LAK": {"specific_resistance_fOhm_m2": 1.65, "conductance_per_fOhm_m2": 0.3033, "perfect_crystal's_ballistic_conductance_per_fOhm_m2": 0.607, "percent_of_channels_reflected": 50.1, "program's_estimate_of_the_k_sum's_error_in_the_conductance_percent": 0.7}}, "clean_boundary's_specific_resistance_fOhm_m2": {"r²SCAN": 1.55, "PBEsol": 1.47, "LAK": 1.63}, "added_resistance_fOhm_m2": {"r²SCAN": 0.04, "PBEsol": 0.07, "LAK": 0.02}, "added_as_percent_of_the_clean": {"r²SCAN": 3, "PBEsol": 4, "LAK": 1}, "agreement": "The change is within our margin of 3% in some of the methods.", "in_r²SCAN": {"guest's_neighbours_within_1.25_times_its_shortest_bonds_A": {"Si": [1.9, 2.26], "Ni": [2.04, 2.08, 2.12, 2.19]}, "widening_over_the_clean_boundary_A": -0.08, "grains'_slide_from_the_start_A": 0.02, "largest_change_in_a_distance_under_3.5_A_from_the_start_A": 0.04, "guest's_Bader_charge_e": "left out, as the program doubted its basins"}, "notes_on_the_results": {"doubts": ["In r²SCAN and PBEsol and LAK this cell or the clean one lacks the second, refined self-consistent run, so their difference is less sure."]}}, {"guests_per_nm2": 2.63, "guests'_spacing_along_their_rows_and_between_those_A": [6.1, 6.2], "doubts": ["Some of these results are doubtful; see the notes after them."], "results": {"r²SCAN": {"specific_resistance_fOhm_m2": 1.67, "conductance_per_fOhm_m2": 0.3027, "perfect_crystal's_ballistic_conductance_per_fOhm_m2": 0.612, "percent_of_channels_reflected": 50.5, "program's_estimate_of_the_k_sum's_error_in_the_conductance_percent": 0.7}, "PBEsol": {"specific_resistance_fOhm_m2": 1.63, "conductance_per_fOhm_m2": 0.3087, "perfect_crystal's_ballistic_conductance_per_fOhm_m2": 0.621, "percent_of_channels_reflected": 50.3, "program's_estimate_of_the_k_sum's_error_in_the_conductance_percent": 0.7}, "LAK": {"specific_resistance_fOhm_m2": 1.7, "conductance_per_fOhm_m2": 0.2992, "perfect_crystal's_ballistic_conductance_per_fOhm_m2": 0.607, "percent_of_channels_reflected": 50.7, "program's_estimate_of_the_k_sum's_error_in_the_conductance_percent": 0.7}}, "clean_boundary's_specific_resistance_fOhm_m2": {"r²SCAN": 1.55, "PBEsol": 1.47, "LAK": 1.63}, "added_resistance_fOhm_m2": {"r²SCAN": 0.12, "PBEsol": 0.16, "LAK": 0.07}, "added_as_percent_of_the_clean": {"r²SCAN": 7, "PBEsol": 11, "LAK": 4}, "agreement": "All 3 methods with a value have it raise the resistance, by 4% to 11%.", "in_r²SCAN": {"guest's_neighbours_within_1.25_times_its_shortest_bonds_A": {"Si": [1.88, 2.37], "Ni": [2.01, 2.12, 2.13, 2.14]}, "widening_over_the_clean_boundary_A": -0.22, "grains'_slide_from_the_start_A": 0.09, "largest_change_in_a_distance_under_3.5_A_from_the_start_A": 0.18, "guest's_Bader_charge_e": -1.38}, "notes_on_the_results": {"doubts": ["The methods differ by more than twofold on what the guest adds, so its size is unsettled.", "In r²SCAN and PBEsol and LAK this cell or the clean one lacks the second, refined self-consistent run, so their difference is less sure."]}}], "the_boundary": {"about": "In r²SCAN, for the clean boundary in the periodic bicrystal. A bond joins unlike atoms within 2.94 Å. An atom is disturbed if its neighbours lie, as a root mean square, over a tenth of the shortest bond from their places in either grain.", "lattice_constants_A": [5.111, 3.345, 5.569], "energy_J_m2": 0.748, "excess_volume_A3_per_A2": 0.21, "repeat's_area_A2": 38.1, "the_boundary's_plane_is": "a mirror", "disturbed_atoms_per_nm2": 36.8, "net_bonds_missing_per_nm2": 10.5, "shortest_distances_A": {"bicrystal": {"Ni–Ni": 2.59, "Ni–Si": 2.23, "Si–Si": 2.27}, "bulk": {"Ni–Ni": 2.64, "Ni–Si": 2.26, "Si–Si": 2.65}}}, "structure_at_2.63_guests_per_nm2": {"guest's_place_among_the_atoms_between_counted_from_0": 30, "repeat_in_the_plane_A": [[6.1081, 0.0, 0.0], [-1.8314, 6.2326, 0.0]], "lower_crystal": {"fills_the_heights_below_A": 2.61, "vectors_A": [[6.1081, 0.0, 0.0], [-1.8314, 6.2326, 0.0], [-1.8314, 1.2567, 2.5006]], "atoms_A": [["Ni", 1.706, 2.508, 7.477], ["Ni", 2.863, 6.233, 8.689], ["Ni", 5.001, 6.254, 10.245], ["Ni", 3.844, 2.528, 9.033], ["Si", 2.438, 5.736, 6.391], ["Si", 2.131, 4.055, 9.248], ["Si", 4.27, 3.026, 11.332], ["Si", 4.576, 4.706, 8.475]]}, "atoms_between_A": [["Ni", 4.391, 2.479, 2.74], ["Si", 2.132, 2.184, 3.473], ["Ni", 0.419, 3.712, 3.693], ["Si", 1.826, 5.479, 3.827], ["Si", 4.273, 4.475, 3.886], ["Ni", 1.402, 0.009, 4.034], ["Si", -0.313, 1.535, 4.25], ["Ni", 3.542, 1.242, 4.975], ["Ni", 2.562, 3.727, 5.242], ["Si", 0.302, 3.437, 5.979], ["Ni", -1.415, 4.964, 6.189], ["Si", 1.827, 0.496, 6.326], ["Si", 2.438, 5.726, 6.392], ["Ni", 5.676, 1.263, 6.542], ["Si", 3.965, 2.79, 6.745], ["Ni", 1.703, 2.479, 7.479], ["Ni", 0.71, 4.984, 7.728], ["Si", 4.589, 4.701, 8.496], ["Ni", 4.706, -0.011, 8.691], ["Si", -0.005, 1.762, 8.862], ["Si", 2.448, 0.741, 8.907], ["Ni", 3.859, 2.51, 9.023], ["Si", 2.142, 4.041, 9.186], ["Ni", -0.165, 3.789, 10.071], ["Ni", -1.019, 6.156, 10.344], ["Si", 2.687, 5.879, 10.971], ["Ni", 2.79, 1.124, 11.218], ["Si", 0.58, 1.978, 11.334], ["Si", 4.156, 2.987, 11.343], ["Ni", 1.919, 3.783, 11.409], ["C", 0.437, 5.313, 11.447], ["Ni", 4.988, 1.193, 12.6], ["Ni", 4.028, 4.908, 12.622], ["Si", 0.315, 5.26, 13.325], ["Si", 4.227, 2.977, 13.86], ["Ni", 2.011, 3.695, 13.866], ["Si", 0.587, 1.989, 13.877], ["Ni", 2.797, 1.181, 14.039], ["Si", 2.663, 5.866, 14.234], ["Ni", -1.155, 6.196, 14.893], ["Ni", -0.198, 3.748, 15.206], ["Si", 2.062, 4.07, 16.044], ["Ni", 3.77, 2.537, 16.171], ["Si", 2.37, 0.744, 16.282], ["Si", -0.078, 1.751, 16.368], ["Ni", 4.625, 0.008, 16.532], ["Si", 4.518, 4.714, 16.717], ["Ni", 0.634, 4.998, 17.487], ["Ni", 1.626, 2.491, 17.739], ["Si", 3.888, 2.804, 18.452], ["Ni", 5.599, 1.275, 18.683], ["Si", 2.363, 5.742, 18.819], ["Si", 1.745, 0.508, 18.88], ["Ni", 4.618, 4.976, 19.025], ["Si", 0.221, 3.445, 19.238], ["Ni", 2.483, 3.745, 19.965], ["Ni", 3.458, 1.259, 20.23], ["Si", -0.396, 1.551, 20.968], ["Ni", 1.319, 0.025, 21.176], ["Si", 4.19, 4.491, 21.325], ["Si", 1.743, 5.496, 21.383], ["Ni", 0.338, 3.729, 21.522], ["Si", 2.051, 2.201, 21.735], ["Ni", 4.305, 2.496, 22.471]], "upper_crystal": {"fills_the_heights_above_A": 22.602, "vectors_A": [[-6.1081, 0.0, 0.0], [1.8314, -6.2326, 0.0], [1.8314, -1.2567, 2.5006]], "atoms_A": [["Ni", 4.918, 6.27, 14.966], ["Ni", 3.761, 2.545, 16.178], ["Ni", 1.622, 2.525, 17.734], ["Ni", 2.779, 6.25, 16.522], ["Si", 4.186, 3.042, 13.88], ["Si", 4.493, 4.723, 16.736], ["Si", 2.354, 5.753, 18.82], ["Si", 2.048, 4.072, 15.963]]}}, "run_times": ["r²SCAN relaxation between two leads, in our DFT code (110 atoms): 18 s on one H200.", "r²SCAN relaxation of a bicrystal and its third vector, in our DFT code, 4 runs (80 to 240 atoms): 52 to 208 s each on 32 vCPUs (AMD EPYC, AMD EPYC 9755, Intel Xeon).", "r²SCAN relaxation between two leads, in our DFT code, 2 runs (110 to 330 atoms): 147 to 1,460 s each on 32 vCPUs (AMD EPYC 9755).", "r²SCAN transmission in our DFT code (480 atoms): 776 s on one H100.", "PBEsol transmission in our DFT code (480 atoms): 569 s on one H100.", "LAK transmission in our DFT code (480 atoms): 955 s on one H100.", "r²SCAN transmission in our DFT code, 2 runs (160 atoms): 1,984 to 2,944 s each on 32 vCPUs (AMD EPYC 9755, Intel Xeon).", "PBEsol transmission in our DFT code, 2 runs (160 atoms): 1,015 to 4,092 s each on 32 vCPUs (Intel Xeon).", "LAK transmission in our DFT code, 2 runs (160 atoms): 2,499 to 3,006 s each on 32 vCPUs (AMD EPYC 9755)."]}